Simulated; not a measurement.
{"formula": "SrO", "space_group": "Fm-3m", "property": "surface energy and band edges", "of": {"face": "(1 1 0)", "termination": "SrO, with SrO at 1.82 Å beneath it as cut"}, "method": {"name": "r²SCAN on a slab, with HSE06 for the band edges that are marked so", "program": "dft", "known_error": "In our tests on ten faces, ionisation energies were on average 0.4 eV off in HSE06 and 0.8 in r²SCAN, and up to 1.1 and 1.7 too low (MgO), and seven faces' affinities 0.3 and 0.4 eV off on average, and up to 0.9 and 1.2; the surface energy is untested."}, "notes": ["The band edges are the crystal's own, and leave out the face's states in the gap.", "The cut breaks 21.2 Sr–O (2.58 Å) bonds per nm², for the two new faces together.", "The slab is bare and stoichiometric. A learned potential (PET-OMat) chose its cut and starting positions, from which r²SCAN relaxed it, with its middle held. A reconstruction may have been missed.", "The remaining notes are on the crystal's structure and ground state.", "The gap in r²SCAN is typically 20 to 30% too narrow, by our tests."], "caution": "The crystal's structure or ground state is in some doubt; see the notes after the results.", "structure": {"cell": {"a": 5.16}, "sites": [["Sr", "4a", 0, 0, 0], ["O", "4b", 0.5, 0.5, 0.5]], "relaxed_in": "r²SCAN", "starting_structure": "a measured one from the Crystallography Open Database", "slab": {"atoms": 24, "thickness_A": 21.9, "surface_cell": {"a": 3.65, "b": 5.16, "gamma": 90.0}}}, "values": {"surface_energy_J_per_m2": 1.33, "ionisation_energy_eV": 3.94, "electron_affinity_eV": 0.14, "ionisation_energy_hse06_eV": 4.56, "electron_affinity_hse06_eV": -0.24, "gap_at_face_eV": 2.29, "filled_surface_states_above_valence_top_eV": 0.67, "empty_surface_states_below_conduction_bottom_eV": 0.84, "tensile_surface_stress_averaged_over_directions_N_per_m": 0.8, "outer_atoms_move_out_from_slab_middle_A": {"Sr": -0.09, "O": -0.19}}, "measured": ["Measured on SrO (Fm-3m): electron affinity 1 eV."], "ground_state": {"method": "r²SCAN", "program": "dft", "energy_above_hull_meV_per_atom": 0, "magnetic_order": "none"}, "notes_on_the_results": {"notes": ["Another cut of this face gives 0.99 J/m².", "The remaining notes are on the crystal's structure and ground state.", "Learned potentials relaxed some other structures of this formula and put them higher, and DFT didn't calculate them, so one may still be lower."]}, "run_times": {"this_property": ["The learned potential PET-OMat, screening and relaxations of candidate slabs, 3 runs (at most 128 atoms): from 22 s to 42 s (both of those: 1 face) on 16 vCPUs, summing to 98 s.", "r²SCAN relaxation in a fixed cell, 2 runs (25 k-points, cell with vacuum, 3 steps): 10 s (12 atoms) and 21 s (16 atoms) on 4 vCPUs (AMD EPYC).", "r²SCAN relaxation in a fixed cell, 8 runs (cell with vacuum): from 11 s (18 atoms, 20 k-points, 3 steps) to 2.9 min (56 atoms, 8 k-points, 4 steps) on 16 vCPUs, summing to 8.2 min.", "r²SCAN single point, 14 runs: from 1 s (2 atoms, 360 k-points) to 26 s (24 atoms, 24 k-points, cell with vacuum) on 4 vCPUs (AMD EPYC), summing to 2.4 min.", "r²SCAN single point, 6 runs (cell with vacuum): from 11 s (38 atoms, 16 k-points) to 69 s (76 atoms, 8 k-points) on 16 vCPUs, summing to 3.1 min.", "r²SCAN single point with band energies, 3 runs: from 1 s (2 atoms, 5×5×5 k-mesh, bands at 1 k-point) to 27 s (16 atoms, 36 k-points, bands at 23 k-points, cell with vacuum) on 4 vCPUs (AMD EPYC), summing to 29 s.", "r²SCAN single point with band energies, 4 runs (cell with vacuum): from 13 s (24 atoms, 24 k-points, bands at 33 k-points) to 3.4 min (76 atoms, 8 k-points, bands at 18 k-points) on 16 vCPUs, summing to 5.2 min.", "HSE06 single point with band energies (2 atoms, 5×5×5 k-mesh, bands at 2 k-points): 3 s on 16 vCPUs (Intel Xeon).", "HSE06 single point, 5 runs (cell with vacuum): from 28 s (12 atoms, 16 k-points) to 53 min (56 atoms, 6 k-points) on 16 vCPUs, summing to 60 min.", "Together these used 21 vCPU-hours.", "These runs were for 5 cuts of its faces together."]}}